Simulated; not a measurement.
{"formula": "InPO4", "space_group": "Cmcm", "property": "point defect", "of": {"defect": "Ni on In's site"}, "method": {"name": "r²SCAN supercell at one k-point, searched from several starting structures in PBEsol, corrected for its size, and set against HSE06's band edges", "program": "VASP 6.6.1, with our DFT code for the band edges and the permittivity, and pydefect 0.10.1 for the correction", "known_error": "Twenty-nine levels of Ti to Cu, nearly all in tetrahedral semiconductors, were 0.2 eV from measured ones on average, but both in gaps of over 3.5 eV were 0.8 too high; formation energies were 0.5 eV off for Schottky and Frenkel pairs, nearly all in halides, and a like calculation of neutral oxygen vacancies was 0.8 eV off."}, "notes": ["Charges from +3 to −3 were calculated, in a supercell of 96 atoms whose images lie 10.7 Å apart. There, at one mean-value k-point, away from Γ, VASP relaxed 35 defect structures with PBEsol, and then, with r²SCAN, the best at each charge that the defect held. A relaxation stops, often at its first step in the second functional, once it is predicted to gain under 4 meV more in the first or 8 meV in the second, and that gain is counted. One that runs out of steps may have up to 50 meV left. The size correction (after Kumagai and Oba) uses a static permittivity of 6.1 to 11.8 by axis.", "Only the nearest neighbours are listed, so longer bonds may be left out.", "The remaining notes are on the crystal's structure and ground state.", "The gap in r²SCAN is typically 20 to 30% too narrow, by our tests."], "caution": "Some of these results are doubtful; see the notes after them.", "structure": {"cell": {"a": 5.334, "b": 8.029, "c": 6.813}, "sites": [["In", "4a", 0, 0, 0], ["P", "4c", 0, 0.3528, 0.25], ["O", "8f", 0, 0.2537, 0.0609], ["O", "8g", 0.239, 0.4666, 0.25]], "relaxed_in": "r²SCAN", "starting_structure": "a measured one from the Crystallography Open Database"}, "values": {"stable_charges": null, "transition_levels": null, "formation_energy_with_fermi_level_at_valence_band_top_eV": null, "formation_energy_with_fermi_level_in_mid_gap_eV": null}, "ground_state": {"method": "r²SCAN", "program": "our DFT code", "energy_above_hull_meV_per_atom": 0, "magnetic_order": "none"}, "notes_on_the_results": {"notes": ["The band edges are HSE06's, by our DFT code, 4.5 eV apart. Aligned by the mean electrostatic potential, HSE06's valence-band top lies 0.84 eV below r²SCAN's, and its conduction-band bottom 0.30 eV above r²SCAN's, whose gap is 3.32 eV with the supercell's settings. Unless it is said below, a deep level stays put while those edges move, so its depth changes by that edge's shift.", "The defect's levels aren't settled, since at a charge of −3 a run didn't finish or didn't settle.", "The study goes on without counting those runs of the defect, so none of the numbers below is settled. That leaves no calculated state at a charge of −3, though one there may be stable. It may lie far lower, so any formation energy below may be far too high, and any charge beyond those that were calculated is a guess. As the Fermi level rises through the gap, the defect's charge goes from +1 to 0, then −1. (+1/0) lies 0.48 eV above the valence-band top and 3.98 eV below the conduction-band bottom. (0/−1) lies 1.49 eV above the valence-band top and 2.97 eV below the conduction-band bottom.", "At a charge of −1, with two unpaired electrons and 89% of the atoms' spin on one Ni, it has 6 O at 2.00 to 2.17 Å, where In had 6 O at 2.08 to 2.22 Å. At a charge of 0, with three unpaired electrons and 68% of the atoms' spin on one Ni, it has 6 O at 1.92 to 2.13 Å, where In had 6 O at 2.08 to 2.22 Å. At a charge of +1, with two unpaired electrons and 65% of the atoms' spin on one Ni, it has 6 O at 1.86 to 2.10 Å, where In had 6 O at 2.08 to 2.22 Å.", "Formation energy, not settled: 0.63 eV with the Fermi level in mid-gap (0.89 eV at the valence-band top and −1.60 eV at the conduction-band bottom), under the conditions of growth that favour the defect most, with chemical potentials, counted from the elements at 0 K, of −1.84 eV for Ni and −3.86 eV for In, in equilibrium with O₂ gas at 1000 K and 1 bar and solid Ni₂P₂O₇ from the Materials Project. Where the energy is below zero, the defect would form until it had moved the Fermi level.", "At a charge of 0 the defect can capture an electron from the conduction-band bottom, which frees 2.97 eV. Its luminescence isn't settled, since its levels aren't, so these numbers are only for information. The atoms then move, by 1.5 amu^½ Å in mass-weighted distance, and give 0.80 eV to phonons, so the emission peaks at 2.17 eV. Of that relaxation, 0.39 eV is the correction for the cell's size, mostly for the ions' polarisation beyond it. The motion and its forces are only those within the cell. By the forces that set off that motion, the phonons' mean energy is 101 meV, and so the Huang–Rhys factor is 7.9. That makes the band 0.67 eV wide at half its height in the cold, and 0.68 eV at 300 K. The two states' parabolas cross 1.5 eV up, which is the classical barrier to capture without light. Any error in HSE06's gap passes into these energies.", "At a charge of −3 at least one starting structure didn't settle, or rearranged the whole cell, and is left out. Where Ni has a partly filled d or f shell, its levels are less sure, since r²SCAN misplaces such a shell. The spin isn't settled, since with one unpaired electron the charge of 0 lies only about 0.11 eV higher than with three. (+1/0) lies inside r²SCAN's own valence band, and is in the gap only if it really stays put while that edge moves to HSE06's."]}, "run_times": {"this_property": ["Our DFT code, r²SCAN single point (12 atoms, 60 k-points): 4 s on 4 vCPUs (AMD EPYC).", "Our DFT code, HSE06 single point with band energies (12 atoms, 48 k-points, bands at 1 k-point): 19 s on 16 vCPUs (AMD EPYC).", "Our DFT code, r²SCAN single point with band energies (12 atoms, 180 k-points, bands at 4 k-points): 6 s on 4 vCPUs (AMD EPYC).", "Our DFT code, r²SCAN DFPT Γ-point phonons, permittivity and Born charges with their ground state (12 atoms, 60 k-points, further k-points of its own for the field's response): 15 s on 16 vCPUs (AMD EPYC).", "pydefect, finite-size charge corrections, 39 runs: 2 to 4 s each on 4 vCPUs, summing to 1.7 min.", "Its runs, timed or not, include those on the perfect crystal, and any on an element, but not those behind its hull of competing phases."]}}